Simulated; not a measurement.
{"series": "Mo in place of Ti at the grain boundaries of TiSi2 (C54)", "what_changes": "the boundary", "about": "These values are gathered from the members' own records, and the series may have further members that aren't given here. A pair of members is compared in the methods that have both. The methods disagree on it if two put it in opposite orders, each by more than any stated margin, and it's otherwise too close to tell if one is within that margin. Signs are counted likewise. A percentage is null where the mean size is within the margin. Agreement between methods doesn't show that they're right.", "quantities": [{"quantity": "segregation energy, in eV: the guest's lowest form at the boundary less its lowest in the bulk, so negative where it's bound", "methods_and_checks": ["r²SCAN relaxations, from a learned potential's search, with the other methods as single points on those structures, scaled to their own lattices. They're at 0 K, with one guest in a small periodic cell. A guest is kept to its named sort of site, in the bulk too, though it may prefer another. In our tests on 6 cases in conducting compounds, twice the area moved the lowest segregation energy by 0.03 eV on average (3% of the mean size, and at most 0.05 eV), and the change in the work of separation by 0.02 eV on average (2% of the mean size, and at most 0.03 eV). Harder searches on other potentials found a form over 0.05 eV lower, in the bulk or at the boundary, in 1 of 20 random cases, and on the faces in 1 of 20. The wider cells were of NiAl, RuAl and TiN, the searches were in those, ZrN and TaN, and neither had a silicide or an antisite. Too few measurements could be compared to pass or fail our segregation energies in conducting compounds. Against the only one, a loosely measured free energy in NiAl, r²SCAN bound the guest too strongly, by 438% of the measured size."], "members": [{"member": "(011) twin boundary", "r²SCAN": 0.06, "PBEsol": 0.07, "RPBE": 0.06}, {"member": "(131) twin boundary", "r²SCAN": 0.07, "PBEsol": 0.09, "RPBE": 0.07}, {"member": "(113) twin boundary", "r²SCAN": -0.04, "PBEsol": 0.0, "RPBE": -0.05}], "agreement": {"margin": 0.05, "all methods": {"on_each_member's_sign": {"agree": 2, "disagree": 0, "too_close_to_tell": 1}, "on_each_pair's_order": {"agree": 2, "disagree": 0, "too_close_to_tell": 1}}, "PBEsol against r²SCAN": {"on_each_member's_sign": {"agree": 2, "disagree": 0, "too_close_to_tell": 1}, "on_each_pair's_order": {"agree": 2, "disagree": 0, "too_close_to_tell": 1}, "mean_difference": 0.0233, "mean_absolute_difference_as_percent_of_the_mean_size": 41.2, "mean_absolute_difference_in_changes_between_members_as_percent_of_their_mean_size": 27.3}, "RPBE against r²SCAN": {"on_each_member's_sign": {"agree": 2, "disagree": 0, "too_close_to_tell": 1}, "on_each_pair's_order": {"agree": 2, "disagree": 0, "too_close_to_tell": 1}, "mean_difference": -0.00333, "mean_absolute_difference_as_percent_of_the_mean_size": 5.9, "mean_absolute_difference_in_changes_between_members_as_percent_of_their_mean_size": 9.1}}}, {"quantity": "change in the ideal work of separation, in eV for each guest, when the boundary is parted into two free faces, with the guest in its lowest form on or just under either face", "methods_and_checks": ["r²SCAN relaxations, from a learned potential's search, with the other methods as single points on those structures, scaled to their own lattices. They're at 0 K, with one guest in a small periodic cell. A guest is kept to its named sort of site, in the bulk too, though it may prefer another. In our tests on 6 cases in conducting compounds, twice the area moved the lowest segregation energy by 0.03 eV on average (3% of the mean size, and at most 0.05 eV), and the change in the work of separation by 0.02 eV on average (2% of the mean size, and at most 0.03 eV). Harder searches on other potentials found a form over 0.05 eV lower, in the bulk or at the boundary, in 1 of 20 random cases, and on the faces in 1 of 20. The wider cells were of NiAl, RuAl and TiN, the searches were in those, ZrN and TaN, and neither had a silicide or an antisite. Too few measurements could be compared to pass or fail our changes to cohesion in conducting compounds. r²SCAN had the right sign for 0 of 2 guests that mechanical tests find to strengthen NiAl's boundaries, or for 2 of 2 with the guest left where the cut finds it. No other compound was checked."], "members": [{"member": "(011) twin boundary", "r²SCAN": -0.09, "PBEsol": -0.1, "RPBE": -0.09}, {"member": "(131) twin boundary", "r²SCAN": -0.15, "PBEsol": -0.13, "RPBE": -0.14}, {"member": "(113) twin boundary", "note": "So its faces are metastable, and the value of a guest that disturbs them is unsure by up to about 0.5 eV. ", "r²SCAN": -0.01, "PBEsol": -0.11, "RPBE": -0.04}], "agreement": {"margin": 0.05, "all methods": {"on_each_member's_sign": {"agree": 2, "disagree": 0, "too_close_to_tell": 1}, "on_each_pair's_order": {"agree": 0, "disagree": 0, "too_close_to_tell": 3}}, "PBEsol against r²SCAN": {"on_each_member's_sign": {"agree": 2, "disagree": 0, "too_close_to_tell": 1}, "on_each_pair's_order": {"agree": 0, "disagree": 0, "too_close_to_tell": 3}, "mean_difference": -0.03, "mean_absolute_difference_as_percent_of_the_mean_size": 52.0, "mean_absolute_difference_in_changes_between_members_as_percent_of_their_mean_size": 85.7}, "RPBE against r²SCAN": {"on_each_member's_sign": {"agree": 2, "disagree": 0, "too_close_to_tell": 1}, "on_each_pair's_order": {"agree": 1, "disagree": 0, "too_close_to_tell": 2}, "mean_difference": -0.00667, "mean_absolute_difference_as_percent_of_the_mean_size": 16.0, "mean_absolute_difference_in_changes_between_members_as_percent_of_their_mean_size": 28.6}}}]}